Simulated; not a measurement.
{"formula": "FeScO3", "space_group": "P6_3/mmc", "property": "Bader charges", "method": {"name": "r²SCAN+U (U = 2.5 eV on Fe), with Bader's analysis of the density", "program": "our DFT code", "known_error": "In our tests on over 100 crystals, our DFT code's and VASP's mean charges of an element differed by 0.01 e in the median, and by about 0.3 e at most, in perchlorates, where our DFT code's match a calculation with all the electrons."}, "notes": ["Sites are numbered by element in the order of the structure's list, and are given only where an element's atoms differ by 0.05 e or more.", "A Bader charge is not an oxidation state: in a salt it's usually smaller, and in an alloy it also counts how the atoms share the space.", "Our own script averages the atoms' charges, and gives any maximum of the density on a bond between two like atoms of a non-metal or metalloid to those atoms.", "The remaining notes are on the crystal's structure and ground state.", "Another structure of this formula, one from the Materials Project in space group P6_3cm, lies 10 meV per atom below the crystal.", "In our tests on oxides, the gap in r²SCAN with a U missed measured ones by 0.5 eV on average, and was about as often too wide as too narrow.", "r²SCAN+U can choose the wrong magnetic order, or give one to a crystal that really has none."], "caution": "The crystal's structure or ground state is in some doubt; see the notes after the results.", "structure": {"cell": {"a": 3.309, "c": 11.898}, "sites": [["Fe", "2c", "1/3", "2/3", 0.25], ["Sc", "2a", 0, 0, 0], ["O", "2b", 0, 0, 0.25], ["O", "4f", "1/3", "2/3", 0.0823]], "relaxed_in": "r²SCAN+U (U = 2.5 eV on Fe)", "starting_structure": "a calculated one from the Alexandria database"}, "values": {"mean_charges_e": {"Fe": 1.89, "Sc": 2.13, "O": -1.34}, "charges_of_unlike_sites_e": {"O1": -1.28, "O2": -1.37}, "mean_basin_volumes_Å3": {"Fe": 8.4, "Sc": 8.5, "O": 13.2}}, "ground_state": {"method": "r²SCAN+U", "program": "our DFT code", "energy_above_hull_meV_per_atom": 33, "magnetic_order": "antiferromagnetic"}, "notes_on_the_results": {"notes": ["The remaining notes are on the crystal's structure and ground state.", "A non-collinear magnetic order, of which none was calculated, is likely to be lower.", "In its magnetic order, a distortion shifts atoms by up to 0.02 Å, which is averaged out in the structure that is given."]}, "run_times": {"this_property": ["Our DFT code, r²SCAN+U single point with Bader charges (40 atoms, 144 k-points, spin-polarised): 58 s on 16 vCPUs (AMD EPYC)."]}}